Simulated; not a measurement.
{"film": "ZrAl3", "face": "D0₂₃-ZrAl₃(110)", "precursor": "Zr(N(CH3)2)4", "co_reactants": ["Al(C2H5)3"], "about": "A calculated cycle of thermal atomic layer deposition (ALD), in growth on one face of the film itself, so it says nothing of nucleation on another material. Its values are calculated, and use a measurement only where they say so. The precursor and the process may never have been tried, and volatility wasn't calculated. * marks an adsorbed species, (g) a gas and (s) a solid. Formulas show which atoms are joined, and no multiple bonds.", "caveat": "In rev-vdW-DF2's tests of this slab with Cl, CO and an adatom, a finer k-mesh than the energies' moved an energy of adsorption by up to 0.03 eV (1.9%), a wider cell (where the site was the same) by 0.01 eV (0.7%), and more held layers by 0.05 eV (3.6%), where the percentages are of those energies' mean size. The film is taken to be this form of the crystal, though it may grow in another, or be amorphous.", "series": ["Thermal ALD on D0₂₃-ZrAl₃(110) with Al(C2H5)3, in which the metal's precursor changes", "Thermal ALD on D0₂₃-ZrAl₃(110) from Zr(N(CH3)2)4, in which the co-reactant changes", "Thermal ALD from Zr(N(CH3)2)4 and Al(C2H5)3, in which the film or its face changes"], "conditions": "Zr(N(CH3)2)4 at 10 Pa for 2 s, then Al(C2H5)3 at 100 Pa for 10 s, each followed by 5 s in vacuum. Single Al(C2H5)3 units are in equilibrium with larger molecules, which are taken to land as such units with no barrier.", "method": {"slab": "The slab was cut from the crystal at rev-vdW-DF2's lattice (a = 4.007, c = 17.296 Å), and is 8.6 Å thick, with its lowest 57% of atoms held and Al outermost. In rev-vdW-DF2 it had the lowest surface energy of 26 endings of 5 low-index faces that aren't polar, each in its smallest cell, at chemical potentials midway between those of the film's equilibria with its two neighbouring solids.", "dft": "Plane-wave PAW DFT in our DFT code. Each adsorbed fragment and each step was calculated alone on a slab about 11 to 14 Å wide. Learned potentials proposed poses and paths, and rev-vdW-DF2 gave the structures and the adsorbates' harmonic vibrations. r²SCAN+rVV10, optB88-vdW and RPBE are single points on those. optB88-vdW is close kin to rev-vdW-DF2, so their agreement shows little. RPBE has no dispersion, and can leave a molecule unbound on those structures, which acts as a false barrier to its landing, so its kinetics means little for bulky precursors.", "network": "The steps were listed by rule: the loss of each ligand, the scissions of small fragments, chosen transfers of H and of ligands, and the ways to volatile products. A step outside that list may be faster. A metal complex or silane that any of our cycles doses is taken only in the pose in which it lands, even where a step makes it on the face. Some have a form that is lower by 0.2 to about 2 eV, so such a step can be far too slow. A larger ligand breaks down only by the one or two routes that a rough search with the learned potential PET-MAD found easiest, and takes H in one order. That choice matters: for one Ru precursor, adding other cycles' carbon fragments cut the growth 7 to 600 times, and the precursor's own deposition thousands of times. The co-reactant by itself runs on all this cycle's steps, which depend on the precursor's ligands, so its own deposit, and whether growth counts as self-limited, can differ greatly between cycles on one face.", "rates": "Harmonic transition-state theory, on the adsorbates' own modes less a saddle's lowest, with those under 50 cm⁻¹ raised to that, and ideal gases with their full entropy. There's no tunnelling, and equivalent paths count once. Diffusion and a molecule's landing in its adsorbed state are assumed to have no barrier. An atom joins or leaves a solid, with no barrier, as a bare adatom. On a flat face a lone one usually lies well above the solid, so the last ligand may leave more easily at a real step or island. A metal atom can also do so with one of the face's O, as at a kink, and in a further run with one halogen. Either can give etching, which may or may not be real. Where DFT's layers of a compound film's own elements, or of Al or Zn, gather into islands, atoms also pass straight between those and the solids, which can speed etching as well as growth, though a step's values are a lone adatom's. Other atoms first have to leave theirs.", "simulation": "Our own mean-field rate equations, with 15 sites a nm² and nothing fitted to measurements, ran from the clean face for up to 100 cycles. Residues can go on building up for thousands, so even a growth that isn't marked as still changing may later fall, or stop. By-products never return, one with a metal, Si or B but no C or H leaves no faster than its vapour pressure in that functional allows (where it isn't also a reactant, and the calculated solids and 100 Pa of O2 can make it up; RPBE's is often many powers of ten above the others', and can give false etching), and the face keeps its structure. In a cycle, residues stay on top and block the face, and a solid that their chemical potentials favour is only noted. The precursor was also run by itself, on the steps that all its cycles on this face share, and once more with its metal's carbides, nitrides, oxides and phosphides free to grow and one atomic layer of the film within reach. Any carbon of its own can also become graphite, with no barrier, in a third such run, and in no other. In those three its own O, and its N except on a nitride, are crowded as its other fragments are. No other solid has a surface of its own, so the model can miss the growth of an oxide that ends a real window. The cycles ended sooner only where they repeated exactly, or were very slow to integrate. Any others are marked as still changing if their deposit varied by over 5% plus 0.005 atoms a nm² in the last 30, unless they swing. A swing's mean can depend on the time steps. The metal and each calculated compound of the film's two elements can grow, with no barrier to nucleation or to mixing, though a bare metal atom reaches a compound only through its pure solid, and one atomic layer of the earlier film can react in each cycle, or in the whole of a reactant's run by itself. Many windows rest on that depth. Bare foreign adatoms that are under 1e-20 a site name no solid, unless the face also holds islands of them, or bare carbon chains.", "crowding": "A fragment's binding weakens as in DFT's layers of it, or of one with the same two or more atoms other than H, and steeply beyond the densest, which a small cell can make too sharp for a large ligand. Any other, and NH3, is raised by the layer's spreading pressure times its van der Waals footprint, and if it's volatile by at most its binding. Any attraction in DFT's layers is left out, unless single atoms gather into islands. A gas with a calculated vapour pressure counts as volatile above 1e-4 Pa, a sharp switch that can itself start or stop the growth. Only this cycle's own layers lend their curves, so another cycle on this face may crowd the same fragment differently. A molecule that may lie on top of the layer takes almost no room, so one that evaporates slowly can pile up past a layer. A metal complex's saddle is raised as its reactants are, and any other by the mean of its two sides. There are no hydrogen bonds between unlike species, so NH3 and H2O are hindered too much. In 5678 of our rev-vdW-DF2 calculations of a fragment or a saddle in a layer of another, made after this rule was chosen, the mean rise was 0.52 eV, and 0.80 eV by this rule, whose mean error was 0.50 eV (77% of the rises' mean size). 40% of those layers were of O, CO, Cl or F, and 75% on pure metals. A full layer can jam, since a step's products need their whole size in it, which can give a false lack of growth. Growth can be very sensitive to those sizes: making one residue 7% smaller cut one cycle's a hundredfold, and giving fragments that differ only in H their own sizes, in place of one, moved some onsets by over 200 K, in several functionals alike. The model also assumes that H crowds only H, that bare metal atoms crowd only each other, that a co-reactant's own O, N, halogen, Si, B, Al or Zn species crowd only each other (but for O beside a halide or oxide precursor), and that all the rest crowd each other. In DFT's layers those groups do crowd each other. The assumption stands in for a real layer's defects and for reactions on top of it, so the groups' amounts can add up to more than a real face holds. One further run has a single group. Where a layer was calculated in two cells, and its lone fragment binds more strongly in the wider one than in the narrower, that gain is left out, as is any smaller repulsion."}, "checks_against_measurements": ["This model missed our pass mark against published processes (70% of each outcome right, and temperatures within 50 K, better than guessing their median and 75% in order). So did an earlier version, whose cases guided its changes. It ran at its own doses, on flat faces, and is fitted to no case, but wasn't built blind to any. Growth counted, self-limited or not, at any temperature that the paper tried, unless one foreign solid stayed favoured. The figures are rev-vdW-DF2's. Its new cases are too few for a pass. Of 6 processes that grew the metal, it grew it in 3, but all of those are just old cases with one more dose. In 6 that grew an oxide or a nitride, it grew no metal, but nothing else either. For 7 precursors, its temperatures of decomposition were a mean 219 K from the published ones (42% of the absolute temperature; +162 K with its sign), or 120 K (23%; +40 K) if their carbon can become graphite, against 85 K for guessing their median. Many of the published ones are only upper bounds, and one is disputed. On the old cases, which are no test of the changes, it grew the metal in 19 of the 24 that did (RPBE in 4, and rev-vdW-DF2 in 2 if every adsorbate crowds every other), and wrongly in 3 of the 11 that didn't. It was off by 78 K (16%; +58 K) in 18 lowest reported temperatures of growth, against 47 K for guessing, and by 267 K (50%; +255 K) in 8 of decomposition, or 126 K (24%; +37 K) with graphite, against 86 K. Temperatures outside 50 to 650 °C count as those ends, and without graphite 9 of the 15 precursors didn't decompose below 650 °C. Most of the processes that grew the metal burn the ligands of Ru, Rh or Ir, and none confirms the model's growth from a chloride, or of a silicide or an aluminide.", "The model also missed our pass mark on published processes for Co, Cu, Ni, Pt, W and four nitrides, with no silicide or aluminide among them. They were listed beforehand, but the model was then changed after runs on closely related cycles, and a few weren't calculated. In rev-vdW-DF2 it grew the metal in 13 of 15 that did (7 if every adsorbate crowds every other, and 4 in RPBE), though two of those were only a Cu precursor's own decomposition. The count stayed at 13 until more of nitrogen's steps were added, which made it 14, but that came after these results had been seen, so the gain is no test. It grew the metal in just 2 of 12 more that had been set aside as poorer tests. It grew a conducting nitride in 2 of 10 that did, and only from 450 °C. Of 28 that gave an oxide, another nitride or nothing, it wrongly grew the conductor in 11 (4 with that crowding), and nothing in 14. With O₂ or O₃ as the only co-reactant, all 12 processes of Co, Cu, Ni and W really gave oxides, but it gave the metal in 7. It was off by a mean 122 K (23% of the absolute temperature; +89 K with its sign) in 11 lowest reported temperatures of growth, most of all on the nitrides, against 79 K for guessing their median. In 11 temperatures of decomposition, many only bounds and none on Cu or Ni, it was off by 264 K (51%; +264 K), or 135 K (26%; +84 K) with graphite, against 66 K. Those figures count as 650 °C the 2 that didn't grow below that, and the 7 that didn't decompose (1 with graphite).", "Against the tabulated enthalpies of 26 whole reactions of 12 precursors (halides, carbonyls and RuO₄), for each molecule of precursor, the mean absolute error was 1.57 eV (47% of the mean size) in rev-vdW-DF2, 1.59 (47%) in r²SCAN+rVV10, 1.94 (57%) in optB88-vdW and 1.76 (52%) in RPBE. Every one was too far uphill in every method, so the methods' spread doesn't show this error. VASP repeated three of them in all but RPBE, and was a further 0.05 to 0.36 eV uphill (2% to 13% of the error). In rev-vdW-DF2, 93 differences between them of over 0.3 eV (5.1 on average) were 15% off, and 95% had the right sign. So rev-vdW-DF2 missed our pass mark (0.5 eV and 15%). For 3 that burn two precursors' ligands, the mean absolute error was 5.53 eV (8.9% of the mean size) in rev-vdW-DF2, 4.46 (7.1%) in r²SCAN+rVV10, 5.67 (9.1%) in optB88-vdW and 4.88 (7.8%) in RPBE. So rev-vdW-DF2 missed our pass mark (the same).", "Against 15 barriers of small molecules on Ru, Rh, Ir and NiAl, derived from measurements (three are those of functionals that match molecular beams, one of them RPBE), the mean absolute error was 0.41 eV (46% of the mean size) in rev-vdW-DF2, 0.50 (55%) in r²SCAN+rVV10, 0.35 (39%) in optB88-vdW and 0.16 (18%) in RPBE. On average rev-vdW-DF2 put the 7 from the gas 0.56 eV (77%) too low, the 5 splittings on the surface 0.29 eV (31%) too low and the 3 recombinations 0.28 eV (22%) too high. In rev-vdW-DF2, 29 differences between them of over 0.2 eV (0.87 on average) were 58% off, and 86% had the right sign. So rev-vdW-DF2 missed our pass mark (0.2 eV and 25%, with differences under 50% off and 85% right in sign). RPBE met it. Trends between faces are barely tested. No measured case had a halogen, a precursor or a large ligand, or was on Mo or a silicide.", "Against 9 binding energies of H, O and small molecules on Ru, Rh and Ir, derived from measurements, the mean absolute error was 0.33 eV (29% of the mean size) in rev-vdW-DF2, 0.49 (43%) in r²SCAN+rVV10, 0.33 (29%) in optB88-vdW and 0.29 (25%) in RPBE. In rev-vdW-DF2, all of them were too strong. RPBE's error is mostly that of NH₃ and two alkanes, which it binds too weakly or not at all. In rev-vdW-DF2, 7 differences between them of over 0.2 eV (0.61 on average) were 25% off, and 100% had the right sign. So rev-vdW-DF2 missed our pass mark (0.2 eV and 25%, with differences under 50% off and 85% right in sign). Trends between faces are barely tested. No measured case had a halogen, a precursor or a large ligand, or was on Mo or a compound."], "this_network": {"fragments": 53, "steps": {"with a saddle": 85, "with no saddle on their lowest proposed path": 1, "dropped, since a fragment of theirs falls apart by itself": 1}, "layers": 15}, "how_steps_are_given": "Each functional's list is the reaction energy and the barrier (electronic, in eV), and log10 of the rate constant per second at 200, 300 and 400 °C. All are for the bare face, and count from reactants that lie apart, so crowding changes them. A rate is the constant times each reactant's coverage, and a landing's is for one site at its dose's pressure. The bonds and the prefactor are rev-vdW-DF2's, and the prefactor goes with the electronic barrier at 300 °C. The lists of fastest steps rank only scissions, chosen transfers and desorption, and not additions or most other reverse steps, which may be faster.", "cycle": {"simulation": "rev-vdW-DF2's at 275 °C", "outcome": "unlimited growth, with solid C favoured; the co-reactant by itself, from the clean face, goes on depositing its own metal; the precursor by itself deposits more if its residues can form ZrC", "its last cycle's balance for each Zr atom, to two figures, without traces but with side reactions, which an endless supply of gas can make huge": "Zr(N(CH3)2)4(g) + 5 Al(C2H5)3(g) → ZrAl3(s) + 1.9 Al(N(CH3)2)(C2H5)2(g) + 2.1 CH3NCH2(g) + 7.7 C2H4(g) + 0.1 C2H6(g) + 3.2 C2H2(g) + 9.7 H2(g)", "route": "One closed route along that cycle's net flows, for one unit of ZrAl3. Others run beside it, so its net reaction needn't be the balance.", "net": {"reaction": "Zr(N(CH3)2)4(g) + 3 Al(C2H5)3(g) → ZrAl3(s) + 4 CH3NCH2(g) + 9 C2H4(g) + 13/2 H2(g)", "electronic energy, and free energy at 200, 300 and 400 °C with each gas at 1 bar, in eV": {"rev-vdW-DF2": [12.54, 1.0, -1.0, -3.0], "r²SCAN+rVV10": [13.96, 2.43, 0.43, -1.57], "optB88-vdW": [12.94, 1.41, -0.6, -2.59], "RPBE": [10.68, -0.85, -2.85, -4.85]}, "agreement": "The functionals disagree on the sign at 300 °C, where they differ by up to 3.28 eV, or 269% of its mean size."}, "doses": [{"dose": "Zr(N(CH3)2)4", "sum": "Zr(N(CH3)2)4(g) + 3 Al* → ZrAl3(s) + 4 CH3NCH2(g) + 2 H2(g)", "steps": [{"step": "Zr(N(CH3)2)4(g) → Zr(N(CH3)2)4*", "rev-vdW-DF2": [-2.56, 0.0, 3.7, 3.7, 3.6], "r²SCAN+rVV10": [-2.82, 0.0, 3.7, 3.7, 3.6], "optB88-vdW": [-2.67, 0.0, 3.7, 3.7, 3.6], "RPBE": [-0.17, 0.0, -6.2, -6.2, -6.2]}, {"step": "Zr(N(CH3)2)4* → Zr(N(CH3)2)3* + N(CH3)2*", "rev-vdW-DF2": [-1.14, 0.17, 11.1, 11.4, 11.6], "r²SCAN+rVV10": [-1.2, 0.13, 11.5, 11.7, 11.9], "optB88-vdW": [-1.04, 0.21, 10.6, 11.0, 11.2], "RPBE": [-1.29, 0.27, 10.0, 10.5, 10.8], "bonds_at_the_saddle": "Zr–N 3.24 Å", "log10_prefactor": 12.9}, {"step": "Zr(N(CH3)2)3* → Zr(N(CH3)2)2* + N(CH3)2*", "rev-vdW-DF2": [-0.53, 0.94, 2.6, 4.4, 5.6], "r²SCAN+rVV10": [-0.56, 1.09, 1.1, 3.1, 4.5], "optB88-vdW": [-0.48, 0.92, 2.9, 4.6, 5.8], "RPBE": [-0.57, 0.95, 2.6, 4.3, 5.5], "bonds_at_the_saddle": "Zr–N 3.39 Å", "log10_prefactor": 12.6}, {"step": "Zr(N(CH3)2)2* → Zr(CH3NCH2)(N(CH3)2)* + H*", "rev-vdW-DF2": [0.0, 0.55, 8.4, 9.2, 9.7], "r²SCAN+rVV10": [0.0, 0.59, 7.9, 8.8, 9.4], "optB88-vdW": [0.04, 0.6, 7.8, 8.7, 9.3], "RPBE": [0.16, 0.62, 7.6, 8.5, 9.1], "bonds_at_the_saddle": "C–H 1.63 Å", "log10_prefactor": 14.0}, {"step": "Zr(CH3NCH2)(N(CH3)2)* → Zr(N(CH3)2)* + CH3NCH2*", "rev-vdW-DF2": [0.96, 1.47, -1.5, 1.3, 3.2], "r²SCAN+rVV10": [1.08, 1.62, -3.0, 0.0, 2.1], "optB88-vdW": [0.91, 1.38, -0.5, 2.1, 3.9], "RPBE": [0.66, 1.01, 3.5, 5.4, 6.7], "bonds_at_the_saddle": "Zr–N 3.49 Å", "log10_prefactor": 14.2}, {"step": "Zr(N(CH3)2)* → Zr* + N(CH3)2*", "rev-vdW-DF2": [-0.05, 0.97, 1.9, 3.6, 4.9], "r²SCAN+rVV10": [-0.09, 1.06, 0.9, 2.9, 4.2], "optB88-vdW": [-0.04, 0.96, 2.0, 3.7, 4.9], "RPBE": [0.25, 1.26, -1.2, 1.1, 2.7], "bonds_at_the_saddle": "Zr–C 3.46 Å", "log10_prefactor": 12.2}, {"step": "N(CH3)2* → CH3NCH2* + H*", "times": "3", "rev-vdW-DF2": [0.98, 1.55, -1.7, 1.0, 2.8], "r²SCAN+rVV10": [1.07, 1.67, -3.0, -0.1, 1.9], "optB88-vdW": [0.95, 1.49, -1.1, 1.4, 3.3], "RPBE": [1.18, 1.46, -0.7, 1.8, 3.5], "bonds_at_the_saddle": "C–H 2.05 Å", "log10_prefactor": 14.6}, {"step": "CH3NCH2* → CH3NCH2(g)", "times": "4", "rev-vdW-DF2": [1.59, 1.59, 1.7, 4.6, 6.5], "r²SCAN+rVV10": [1.68, 1.68, 0.8, 3.8, 5.9], "optB88-vdW": [1.64, 1.64, 1.2, 4.1, 6.2], "RPBE": [0.67, 0.67, 11.6, 12.7, 13.1], "log10_prefactor": 18.6}, {"step": "2 H* → H2*", "times": "2", "note": "Its top is the highest of several saddles.", "rev-vdW-DF2": [0.5, 1.0, 2.9, 4.7, 6.0], "r²SCAN+rVV10": [0.6, 1.1, 1.8, 3.8, 5.2], "optB88-vdW": [0.48, 1.07, 2.1, 4.1, 5.5], "RPBE": [0.38, 1.03, 2.6, 4.5, 5.8], "bonds_at_the_saddle": "H–H 1.08 Å", "log10_prefactor": 13.5}, {"step": "H2* → H2(g)", "times": "2", "rev-vdW-DF2": [0.06, 0.06, 11.4, 11.4, 11.3], "r²SCAN+rVV10": [0.05, 0.05, 11.5, 11.4, 11.4], "optB88-vdW": [0.07, 0.07, 11.3, 11.3, 11.2], "RPBE": [-0.01, 0.0, 12.1, 11.9, 11.8], "log10_prefactor": 11.9}, {"step": "Zr* → Zr(s)", "reaction_energy_eV": {"rev-vdW-DF2": -0.55, "r²SCAN+rVV10": -0.43, "optB88-vdW": -0.56, "RPBE": -0.34}}, {"step": "1/3 Zr(s) + Al* → 1/3 ZrAl3(s)", "times": "3", "reaction_energy_eV": {"rev-vdW-DF2": -0.68, "r²SCAN+rVV10": -0.76, "optB88-vdW": -0.66, "RPBE": -0.64}}]}, {"dose": "Al(C2H5)3", "sum": "3 Al(C2H5)3(g) → 3 Al* + 9 C2H4(g) + 9/2 H2(g)", "steps": [{"step": "Al(C2H5)3(g) → Al(C2H5)3*", "times": "3", "rev-vdW-DF2": [-1.38, 0.0, 4.9, 4.8, 4.8], "r²SCAN+rVV10": [-1.54, 0.0, 4.9, 4.8, 4.8], "optB88-vdW": [-1.34, 0.0, 4.9, 4.8, 4.8], "RPBE": [-0.04, 0.0, -1.2, -1.1, -1.0]}, {"step": "Al(C2H5)3* → Al(C2H5)* + 2 C2H5*, with no saddle by assumption", "times": "3", "note": "Many starts of Al(C2H5)3* fell apart as they relaxed on the learned potential PET-MAD, so the simulation lets it split and rejoin with no saddle, beside any path that has one. DFT didn't test that.", "reaction_energy_eV": {"rev-vdW-DF2": -0.28, "r²SCAN+rVV10": -0.22, "optB88-vdW": -0.3, "RPBE": -0.72}}, {"step": "Al(C2H5)* → Al* + C2H5*", "times": "3", "rev-vdW-DF2": [0.11, 0.77, 4.6, 6.0, 7.0], "r²SCAN+rVV10": [0.21, 0.85, 3.7, 5.2, 6.3], "optB88-vdW": [0.09, 0.79, 4.4, 5.8, 6.8], "RPBE": [0.19, 0.9, 3.2, 4.8, 6.0], "bonds_at_the_saddle": "Al–C 2.36 Å", "log10_prefactor": 12.8}, {"step": "C2H5* → C2H4* + H*", "times": "9", "rev-vdW-DF2": [0.09, 1.21, 1.1, 3.1, 4.6], "r²SCAN+rVV10": [0.12, 1.26, 0.6, 2.7, 4.2], "optB88-vdW": [0.08, 1.28, 0.4, 2.6, 4.1], "RPBE": [0.23, 1.35, -0.3, 1.9, 3.5], "bonds_at_the_saddle": "C–H 1.65 Å", "log10_prefactor": 13.8}, {"step": "C2H4* → C2H4(g)", "times": "9", "rev-vdW-DF2": [1.03, 1.03, 6.1, 7.9, 9.1], "r²SCAN+rVV10": [1.08, 1.08, 5.6, 7.5, 8.8], "optB88-vdW": [1.08, 1.08, 5.6, 7.5, 8.8], "RPBE": [0.55, 0.55, 11.2, 12.1, 12.8], "log10_prefactor": 17.0}, {"step": "2 H* → H2*", "times": "9/2", "values": "as above"}, {"step": "H2* → H2(g)", "times": "9/2", "values": "as above"}]}]}, "competing_reactions": {"fastest_steps_of_each_reactant_and_ligand": {"Zr(N(CH3)2)4*": [{"step": "Zr(N(CH3)2)4* → Zr(N(CH3)2)3* + N(CH3)2*", "values": "as above"}, {"step": "Zr(N(CH3)2)4* → Zr(CH3NCH2)(N(CH3)2)3* + H*", "rev-vdW-DF2": [-0.27, 0.78, 6.2, 7.4, 8.2], "r²SCAN+rVV10": [-0.31, 0.86, 5.3, 6.7, 7.6], "optB88-vdW": [-0.25, 0.83, 5.7, 7.0, 7.9], "RPBE": [-0.15, 0.92, 4.7, 6.2, 7.2], "bonds_at_the_saddle": "C–H 1.61 Å", "log10_prefactor": 14.3}, {"step": "Zr(N(CH3)2)4* + H* → Zr(N(CH3)2)3* + HN(CH3)2*", "rev-vdW-DF2": [-0.47, 1.24, 0.7, 2.9, 4.5], "r²SCAN+rVV10": [-0.53, 1.3, 0.1, 2.4, 4.1], "optB88-vdW": [-0.34, 1.36, -0.6, 1.9, 3.6], "RPBE": [-0.83, 1.3, 0.0, 2.4, 4.0], "bonds_at_the_saddle": "Zr–N 4.00 Å, N–H 1.51 Å", "log10_prefactor": 13.8}, {"step": "Zr(N(CH3)2)4* → Zr(N(CH3)2)4(g)", "rev-vdW-DF2": [2.56, 2.56, -2.6, 1.9, 5.0], "r²SCAN+rVV10": [2.82, 2.82, -5.3, -0.3, 3.2], "optB88-vdW": [2.67, 2.67, -3.8, 0.9, 4.2], "RPBE": [0.17, 0.17, 13.0, 13.1, 13.1], "log10_prefactor": 24.5}], "Al(C2H5)3*": [{"step": "Al(C2H5)3* → Al(C2H5)* + 2 C2H5*", "note": "In DFT further bonds parted beyond its top. No minimum was found for Al(C2H5)2*, whose pieces stand for it.", "rev-vdW-DF2": [-0.28, 0.05, 12.2, 12.3, 12.4], "r²SCAN+rVV10": [-0.22, 0.02, 12.6, 12.6, 12.6], "optB88-vdW": [-0.3, 0.04, 12.4, 12.4, 12.5], "RPBE": [-0.72, 0.06, 12.2, 12.3, 12.4], "bonds_at_the_saddle": "Al–C 2.21 Å", "log10_prefactor": 12.8}, {"step": "Al(C2H5)3* → Al(C2H5)3(g)", "rev-vdW-DF2": [1.38, 1.38, 4.8, 7.2, 8.9], "r²SCAN+rVV10": [1.54, 1.54, 3.1, 5.8, 7.7], "optB88-vdW": [1.34, 1.34, 5.3, 7.6, 9.2], "RPBE": [0.04, 0.04, 13.0, 13.1, 13.1], "log10_prefactor": 19.4}], "N(CH3)2*": [{"step": "N(CH3)2* → CH3NCH2* + H*", "values": "as above"}, {"step": "N(CH3)2* → CH3N* + CH3*", "rev-vdW-DF2": [-0.1, 2.13, -7.3, -3.5, -0.8], "r²SCAN+rVV10": [-0.07, 2.31, -9.1, -5.0, -2.1], "optB88-vdW": [-0.21, 2.08, -6.7, -3.0, -0.4], "RPBE": [-0.07, 2.15, -7.4, -3.6, -0.9], "bonds_at_the_saddle": "N–C 2.25 Å", "log10_prefactor": 15.3}], "C2H5*": [{"step": "C2H5* → C2H4* + H*", "values": "as above"}, {"step": "C2H5* → CH3CH* + H*", "rev-vdW-DF2": [-0.12, 1.24, 0.8, 2.8, 4.3], "r²SCAN+rVV10": [-0.13, 1.25, 0.6, 2.7, 4.1], "optB88-vdW": [-0.12, 1.31, 0.0, 2.2, 3.7], "RPBE": [0.02, 1.38, -0.7, 1.6, 3.2], "bonds_at_the_saddle": "C–H 1.69 Å", "log10_prefactor": 13.7}, {"step": "C2H5* → CH2* + CH3*", "rev-vdW-DF2": [-0.31, 1.77, -4.9, -1.7, 0.5], "r²SCAN+rVV10": [-0.35, 1.83, -5.5, -2.2, 0.1], "optB88-vdW": [-0.35, 1.78, -5.0, -1.8, 0.5], "RPBE": [-0.27, 1.83, -5.5, -2.2, 0.1], "bonds_at_the_saddle": "C–C 2.30 Å", "log10_prefactor": 13.8}]}, "the_precursor_alone": {"about": "One dose and purge of the precursor on the clean face at 400 °C, in rev-vdW-DF2's simulation.", "gases_given_off_less_taken_up_per_nm2": {"CH3NCH2(g)": 830, "H2(g)": 430, "Zr(N(CH3)2)4(g)": -210, "C2H2(g)": 6.2, "HCN(g)": 0.65, "C2H4(g)": 0.25, "HN(CH3)2(g)": 0.11}, "left_on_each_nm2": {"N*": 7.1, "Zr*": 1.2, "C*": 0.89, "C2*": 0.54}, "one_of_its_routes": "Zr(N(CH3)2)4(g) → Zr(s) + 4 CH3NCH2(g) + 2 H2(g)", "steps": [{"step": "Zr(N(CH3)2)4(g) → Zr(N(CH3)2)4*", "values": "as above"}, {"step": "Zr(N(CH3)2)4* → Zr(N(CH3)2)3* + N(CH3)2*", "values": "as above"}, {"step": "Zr(N(CH3)2)3* → Zr(N(CH3)2)2* + N(CH3)2*", "values": "as above"}, {"step": "Zr(N(CH3)2)2* → Zr(CH3NCH2)(N(CH3)2)* + H*", "values": "as above"}, {"step": "Zr(CH3NCH2)(N(CH3)2)* → Zr(N(CH3)2)* + CH3NCH2*", "values": "as above"}, {"step": "Zr(N(CH3)2)* → Zr* + N(CH3)2*", "values": "as above"}, {"step": "N(CH3)2* → CH3NCH2* + H*", "times": "3", "values": "as above"}, {"step": "CH3NCH2* → CH3NCH2(g)", "times": "4", "values": "as above"}, {"step": "2 H* → H2*", "times": "2", "values": "as above"}, {"step": "H2* → H2(g)", "times": "2", "values": "as above"}, {"step": "Zr* → Zr(s)", "values": "as above"}]}, "by_thermodynamics": {"about": "Each reactant's most favourable overall reaction by itself or with the film, whatever its rate, among the calculated solids and this network's gases, by rev-vdW-DF2's free energy at 300 °C.", "Zr(N(CH3)2)4": {"reaction": "40/13 ZrAl3(s) + Zr(N(CH3)2)4(g) → 17/13 Al4C3(s) + 4 AlN(s) + 53/13 ZrC(s) + 12 H2(g)", "electronic energy, and free energy at 200, 300 and 400 °C with each gas at 1 bar, in eV": {"rev-vdW-DF2": [-10.34, -18.18, -19.25, -20.35], "r²SCAN+rVV10": [-10.88, -18.72, -19.79, -20.89], "optB88-vdW": [-12.06, -19.9, -20.97, -22.07], "RPBE": [-5.48, -13.32, -14.39, -15.49]}, "agreement": "The functionals agree on the sign at 300 °C, where they differ by up to 6.58 eV, or 35% of its mean size."}, "Al(C2H5)3": {"reaction": "21/13 ZrAl3(s) + Al(C2H5)3(g) → 19/13 Al4C3(s) + 21/13 ZrC(s) + 15/2 H2(g)", "electronic energy, and free energy at 200, 300 and 400 °C with each gas at 1 bar, in eV": {"rev-vdW-DF2": [-0.18, -4.79, -5.42, -6.08], "r²SCAN+rVV10": [-0.14, -4.76, -5.39, -6.04], "optB88-vdW": [-0.89, -5.51, -6.14, -6.79], "RPBE": [2.31, -2.31, -2.94, -3.59]}, "agreement": "The functionals agree on the sign at 300 °C, where they differ by up to 3.20 eV, or 64% of its mean size."}}, "decomposition_in_the_gas": {"method": "Single points in Gaussian bases in our DFT code, on PBE0-D3(BJ) structures, for the single steps that a search with the learned potential OrbMol-v2 found likeliest. Saddles have transition-state theory's rates, and bonds that break without one a ceiling, from rejoining at every collision. The rates are for 10 Pa of the vapour in 100 Pa of N2, and are forward ones alone, so less is lost where the products rejoin. Surfaces, chains and routes of several steps aren't counted, and can be far faster. Against 5 measured rates of silanes' and aluminium alkyls' eliminations at high pressure, the rates were off by a mean factor of 18.1 in ωB97M-V, 19.8 in PBE0-D3(BJ) and 86.0 in r²SCAN-D4. As free-energy barriers, in ωB97M-V, 8 differences between them of over 0.2 eV (0.68 on average) were 29% off, and 100% had the right sign. So ωB97M-V missed our pass mark (tenfold, with differences under 50% off and 85% right in sign). No transition metal's rate was checked, nor the slowing at low pressure. These rates aren't in the simulation.", "Zr(N(CH3)2)4": {"fastest_at_400_°C": "Zr(N(CH3)2)4 → Zr(CH3NCH2)(N(CH3)2)2 + HN(CH3)2", "log10 of the calculated channels' forward rate per second at 200, 300 and 400 °C": {"ωB97M-V": [-5.9, -2.2, 0.6], "PBE0-D3(BJ)": [-6.7, -2.3, 0.8], "r²SCAN-D4": [-6.7, -2.6, 0.5], "ωB97M(2)": [-6.3, -2.5, 0.5]}}, "Al(C2H5)3": {"fastest_at_400_°C": "Al(C2H5)3 → AlH(C2H5)2 + C2H4", "log10 of the calculated channels' forward rate per second at 200, 300 and 400 °C": {"ωB97M-V": [-1.5, 1.0, 2.8], "PBE0-D3(BJ)": [-0.8, 1.6, 3.3], "r²SCAN-D4": [0.5, 2.6, 4.2], "ωB97M(2)": [-2.0, 0.6, 2.4], "CCSD(T)": [-1.8, 0.8, 2.6]}}}}, "simulated_growth": {"about": "Simulated every 25 °C. Growth is the metal's atoms a nm² in the last cycle, and counts from 0.15. It's unlimited, as in chemical vapour deposition, if it's over 30 or if a dose of the precursor by itself still deposits over a quarter as much after 200 to 1,900 s of it, on the shared steps, which lack any traps or routes that this cycle's add. That deposit may then still be changing, by tenfold or more. What one reactant deposits otherwise is named at about that share, and etching is a net loss of the metal. Such rates assume an endless supply of gas. Self-limited growth needn't be saturated, since the cycle may clear the residues that stop a reactant by itself. A window is where growth is self-limited, the metal's share of the deposit is within 9 at.% of the film's, the precursor doesn't go on depositing with its residues, and no foreign solid is named. One is named only if it's favoured at the end of every dose (in unlimited growth, of the precursor's), among the elements and the incomplete set of compounds, nearly all binary, that were calculated. The face also has to hold over one atom a nm² of each of its foreign elements, even if only in whole ligands, so a solid may be favoured within a window too. Of several, the one that gains most for each of its atoms is named, though another may be more stable. All four functionals put every checked deposition from a halide, a carbonyl or RuO4 too far uphill, by about half of its enthalpy's mean size, so a lack of growth, or etching, may be false even where they agree.", "doubt": "Any metal from the precursor by itself grows at this compound face's rates, though it would soon cover the face, so such growth may be false. The precursor's carbon has no sink in the model's main runs, so any that stays shuts the face, and limits the growth by assumption. A lack of deposition by the precursor alone, or a window's upper end, is therefore no sign that it's stable. In the other limit, if its carbon can also become graphite with no barrier, which may be too easy, the precursor alone first goes on depositing at 225 °C in rev-vdW-DF2. Only bare C atoms and chains become graphite, so any other fragments can jam the face, and delay that by over 100 K. In rev-vdW-DF2 at 350 to 400 °C a dose converts or removes nearly all of the main solid in the one layer within reach, so with a deeper reach it might go on. Near or below the simulated amounts of N*, DFT's layers rebuild the face or react, so their saturation is unsure, and a real face may go on reacting.", "rev-vdW-DF2": {"°C": [100, 150, 200, 250, 300, 350, 400], "Zr in a cycle": [0, 0.01, 0, 0.069, 1.3, 36, 200], "Al in a cycle": [0, 0, 0.011, 0.24, 5.3, 140, 1000], "Zr from the precursor alone, with no sink for its carbon": [0, 0, 0.046, 0.068, 1.1, 6.4, 23], "the same if its residues can form solids": [0, 0, 0.059, 0.17, 17, 170, 550], "Zr from the precursor alone, if its residues can form solids, and its carbon graphite, with no barrier": [0, 0, 0.09, 0.83, 21, 200, 1200], "atoms from Al(C2H5)3 alone, in one dose after a long exposure of the clean face": [0, 0, 0, 0.29, 5.5, 70, 620], "C left in broken ligands by its first dose": [1.9, 1.9, 1.7, 5.1, 5.5, 5.5, 2.0], "at_250_°C_where_the_cycles_give_no_growth": {"left_on_each_nm2": {"Al*": 9.2, "C2H2*": 4.1, "N*": 2.2, "Al(C2H5)*": 0.88}, "most_limiting_step": "C2H2* → C2H2(g), in the dose and purge of Al(C2H5)3. Its barrier on the bare face is 2.53 eV. Made ten times faster both ways, it raises the growth a few cycles later from 0.07 to 0.34, the most of 23 tried that pile up no residue. Over the last 20 of 200 more cycles the mean growth is 0.34 with that haste, and 0.073 without."}}, "r²SCAN+rVV10": {"°C": [100, 150, 200, 250, 300, 350, 400], "Zr in a cycle": [0, 0, 0, 0, 0.033, 0.92, 16], "Al in a cycle": [0, 0, 0.009, 0, 0.2, 3.6, 65], "Zr from the precursor alone, with no sink for its carbon": [0, 0, 0, 0.072, 0.12, 0.074, 1.6], "the same if its residues can form solids": [0, 0, 0, 0.09, 0.32, 3.9, 130], "Zr from the precursor alone, if its residues can form solids, and its carbon graphite, with no barrier": [0, 0, 0, 0.1, 0.25, 15, 130], "atoms from Al(C2H5)3 alone, in one dose after a long exposure of the clean face": [0, 0, 0, 0, 0.23, 3.6, 39], "still_changing_in_the_last_cycle": "200 °C", "C left in broken ligands by its first dose": [0.18, 2.0, 2.5, 2.1, 5.2, 5.7, 5.5], "at_300_°C_where_the_cycles_give_no_growth": {"left_on_each_nm2": {"Al*": 6.1, "C2H2*": 4.7, "N*": 2.3, "Al(C2H5)*": 1.6}, "most_limiting_step": "C2H2* → C2H2(g), in the dose and purge of Al(C2H5)3. Its barrier on the bare face is 2.78 eV. Made ten times faster both ways, it raises the growth a few cycles later from 0.033 to 0.26, the most of 25 tried that pile up no residue. Over the last 20 of 200 more cycles the mean growth is 0.27 with that haste, and 0.034 without."}}, "optB88-vdW": {"°C": [100, 150, 200, 250, 300, 350, 400], "Zr in a cycle": [0, 0.0053, 0.0075, 0.18, 2.7, 84, 310], "Al in a cycle": [0, 0, 0.02, 0.53, 8.1, 210, 980], "Zr from the precursor alone, with no sink for its carbon": [0, 0, 0.039, 0.44, 7.5, 1.2, 5.5], "the same if its residues can form solids": [0, 0, 0.058, 0.72, 120, 520, 1200], "Zr from the precursor alone, if its residues can form solids, and its carbon graphite, with no barrier": [0, 0, 0.077, 6.7, 130, 750, 2900], "atoms from Al(C2H5)3 alone, in one dose after a long exposure of the clean face": [0, 0, 0, 0.21, 3.5, 46, 400], "C left in broken ligands by its first dose": [1.5, 1.5, 2.8, 5.1, 5.0, 5.5, 2.4], "at_225_°C_where_the_cycles_give_no_growth": {"left_on_each_nm2": {"C2H2*": 2.6, "CH2*": 2.2, "N*": 2.2, "C*": 1.1}, "most_limiting_step": "C2H2* → C2H2(g), in the dose and purge of Al(C2H5)3. Its barrier on the bare face is 2.47 eV. Made ten times faster both ways, it raises the growth a few cycles later from 0.035 to 0.1, the most of 20 tried that pile up no residue. Over the last 20 of 200 more cycles the mean growth is 0.11 with that haste, and 0.035 without."}}, "RPBE": {"°C": [100, 150, 200, 250, 300, 350, 400], "Zr in a cycle": [0, 0, 0, 0, 0, 0, 0], "Al in a cycle": [0, 0, 0, 0.79, 3.5, 6.6, 8.3], "Zr from the precursor alone, with no sink for its carbon": [0, 0, 0, 0, 0, 0, 0], "Zr from the precursor alone, if its residues can form solids, and its carbon graphite, with no barrier": [0, 0, 0, 0, 0, 0, 0], "atoms from Al(C2H5)3 alone, in one dose after a long exposure of the clean face": [0, 0, 0, 0.63, 3.5, 6.6, 8.3], "still_changing_in_the_last_cycle": "225 °C", "C left in broken ligands by its first dose": [0, 0, 0, 0, 0, 0, 0], "at_250_°C_where_the_cycles_give_no_growth": {"left_on_each_nm2": {"Al*": 12, "CH2*": 4.7, "Al(C2H5)*": 0.59}}}, "rev-vdW-DF2, if every adsorbate crowds every other": {"50 to 100 °C": "no growth of ZrAl3, with solid ZrN favoured", "125 to 200 °C": "no growth of ZrAl3, with solid ZrC favoured", "225 °C": "no growth of ZrAl3, with solid C favoured", "250 °C": "no growth of ZrAl3, with solid AlN favoured", "275 °C": "no growth of ZrAl3, with solid AlN favoured; the co-reactant by itself, from the clean face, goes on depositing its own metal", "300 to 350 °C": "unlimited growth, with solid ZrC favoured; the co-reactant by itself, from the clean face, goes on depositing its own metal; the precursor by itself deposits more if its residues can form ZrC", "375 °C": "unlimited growth, off the film's composition, with solid ZrC favoured; a dose converts or removes nearly all of the main solid within reach, so the amounts may depend on that assumed depth; the co-reactant by itself, from the clean face, goes on depositing its own metal; the precursor by itself deposits more if its residues can form ZrC", "400 °C": "unlimited growth, off the film's composition, with solid ZrN favoured; a dose converts or removes nearly all of the main solid within reach, so the amounts may depend on that assumed depth; the co-reactant by itself, from the clean face, goes on depositing its own metal; the precursor by itself deposits more if its residues can form ZrC", "425 to 450 °C": "unlimited growth, with solid ZrN favoured; a dose converts or removes nearly all of the main solid within reach, so the amounts may depend on that assumed depth; the co-reactant by itself, from the clean face, goes on depositing its own metal; the precursor by itself deposits more if its residues can form ZrN", "475 °C": "unlimited growth, off the film's composition, with solid ZrN favoured; a dose converts or removes nearly all of the main solid within reach, so the amounts may depend on that assumed depth; the co-reactant by itself, from the clean face, goes on depositing its own metal; the precursor by itself deposits more if its residues can form ZrN", "500 to 525 °C": "unlimited growth, off the film's composition, with solid ZrN favoured; a dose converts or removes nearly all of the main solid within reach, so the amounts may depend on that assumed depth; the co-reactant by itself, from the clean face, goes on depositing its own metal; the precursor by itself deposits more if its residues can form ZrC", "550 to 650 °C": "unlimited growth, off the film's composition, with solid ZrN favoured; the co-reactant by itself, from the clean face, goes on depositing its own metal; the precursor by itself deposits more if its residues can form Zr3N4"}}, "one_simulated_cycle": {"about": "Cycle 100 of rev-vdW-DF2's simulation at 275 °C, on each nm². Only the largest amounts are given.", "doses": [{"dose": "Zr(N(CH3)2)4", "gases_given_off_less_taken_up": {"CH3NCH2(g)": 0.97, "H2(g)": 0.49, "Zr(N(CH3)2)4(g)": -0.46, "C2H2(g)": 0.15}, "left_after_its_purge": {"Al*": 5.0, "C2H2*": 3.9, "N*": 1.4, "Al(N(CH3)2)*": 0.47, "C*": 0.43, "Al(N(CH3)2)(C2H5)*": 0.39}, "change_in_solids": {"ZrAl3(s)": 0.46, "Al(s)": -0.076}}, {"dose": "Al(C2H5)3", "gases_given_off_less_taken_up": {"H2(g)": 4.0, "C2H4(g)": 3.6, "Al(C2H5)3(g)": -2.3, "C2H2(g)": 1.3, "Al(N(CH3)2)(C2H5)2(g)": 0.89, "C2H6(g)": 0.048, "HCN(g)": 0.0084}, "left_after_its_purge": {"Al*": 6.8, "C2H2*": 4.1, "N*": 1.4, "C2*": 0.4, "Al(C2H5)*": 0.4, "C*": 0.35}, "change_in_solids": {"Al(s)": 0.097}}], "atoms_still_piling_up_in_each_cycle": {"C": 0.01, "H": 0.01}}, "simulated_window_up_to_400_°C": {"rev-vdW-DF2": "none", "r²SCAN+rVV10": "none", "optB88-vdW": "none", "RPBE": "none", "agreement": "No functional has one.", "rev-vdW-DF2, if every adsorbate crowds every other": "none"}}